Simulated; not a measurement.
{"subject": "Segregation of Mo in place of Al to the Σ5 (310)[001] symmetric tilt boundary of CuAl2 (θ phase)", "series": ["Guests in place of Al at the Σ5 (310)[001] symmetric tilt boundary of CuAl2 (θ phase), in which the guest changes", "Mo in place of Al at the grain boundaries of CuAl2 (θ phase), in which the boundary changes"], "method": "Plane-wave PAW r²SCAN, at a cutoff of 450 eV, with no spin–orbit coupling, zero-point energy or entropy. The periodic cell has 168 sites and one guest for every 0.91 nm² of the boundary, 9.6 Å from its images. Its size is fixed, and its second boundary, whose atoms are held, is 13.4 Å away. The learned potential PET-MAD proposed forms at the boundary from 66 starts. r²SCAN relaxed 7 of those forms, mostly the likeliest to be lowest. The perfect crystal, in a cell of 96 sites, was searched likewise. Throughout, the perfect crystal included, the guest replaces one Al atom. It may prefer another sort of site, which isn't compared here. A guest beside a vacancy wasn't tried, and a large one may lie lower there. Relaxations ran to 0.015 eV/Å, looser than the program's default, on 4 k-points with a Gaussian smearing of 0.25 eV. Each energy is a single point on 23 k-points, at a smearing of 0.15 eV, with a search for lower electronic states, extrapolated to no smearing. In those the program solves a few k-points and interpolates to the rest, which isn't its default, and the search's trials take a coarser mesh. The other cells' meshes are about as dense. The other methods are such single points on r²SCAN's lowest structures, scaled to their own volume of CuAl2: PBEsol (360 eV, lengths × 1.0011) and RPBE (360 eV, lengths × 1.0199). Neighbours are an element's atoms up to 1.25 times as far as its nearest. A Bader charge is left out where the program warned that the basins are ill-defined. A segregation energy is a form's energy less that of the guest's lowest form in the perfect crystal, so a negative one means that the boundary binds it. Whether the guest would dissolve or precipitate isn't tested.", "known_errors": "In our tests on 6 cases in conducting compounds, twice the area moved the lowest segregation energy by 0.03 eV on average (3% of the mean size, and at most 0.05 eV), and the change in the work of separation by 0.02 eV on average (2% of the mean size, and at most 0.03 eV). Harder searches on other potentials found a form over 0.05 eV lower, in the bulk or at the boundary, in 1 of 20 random cases, and on the faces in 1 of 20. The wider cells were of NiAl, RuAl and TiN, the searches were in those, ZrN and TaN, and neither had a silicide or an antisite.", "lab_check": "Too few measurements could be compared to pass or fail our segregation energies in conducting compounds. Against the only one, a loosely measured free energy in NiAl, r²SCAN bound the guest too strongly, by 438% of the measured size.", "clean_boundary": {"method": "r²SCAN", "crystal": "θ phase", "sigma": 5, "disorientation_deg": 36.87, "energy_J_m2": 0.273, "excess_volume_A": 0.07, "work_of_separation_J_m2": 2.49, "roomiest_hole_radius_A": 1.96, "roomiest_hole_radius_in_the_bulk_A": 1.85, "repeat_in_coincidence_cells": 1, "found_by": "A search of 829 trials on interatomic potentials, ranked by the learned PET-MAD, varied the grains' slide, the boundary's number of atoms and its repeat, at the crystal's composition. r²SCAN relaxed the lowest candidates, and this is the lowest of those that ended soundly, or the simplest that ties with it."}, "in_the_perfect_crystal": [{"form": "in place of Al", "r²SCAN": {"site_without_the_guest": {"neighbours": "4 Cu at a mean 2.56 Å and 11 Al at a mean 3.04 Å", "Voronoi_volume_A3": 15.6}, "guest_off_that_site_A": 0.41, "guest_to_neighbours_A": {"Al": [2.54, 2.87, 2.87, 2.88, 2.88, 2.91, 2.92, 3.01, 3.01], "Cu": [2.75, 2.75, 2.76, 2.76]}, "guest_Voronoi_volume_A3": 15.7, "largest_move_of_the_host_A": 0.24, "guest_Bader_charge_e": -0.57, "guest_Hirshfeld_moment_muB": 0.0}, "PBEsol": {"guest_Hirshfeld_moment_muB": 0.0}, "RPBE": {"guest_Hirshfeld_moment_muB": 0.0}}], "at_the_boundary": [{"form": "in place of Al, on the plane", "such_places_per_nm2": 2.2, "r²SCAN": {"site_without_the_guest": {"neighbours": "2 Cu at a mean 2.54 Å and 11 Al at a mean 2.90 Å", "Voronoi_volume_A3": 15.5}, "guest_to_neighbours_A": {"Al": [2.6, 2.6, 2.87, 2.87, 2.87, 2.88, 2.88, 2.91, 2.91, 2.95, 2.95], "Cu": [2.73, 2.73]}, "guest_Voronoi_volume_A3": 15.3, "largest_move_of_the_host_A": 0.2, "guest_Hirshfeld_moment_muB": 0.0, "segregation_energy_eV": -0.56}, "PBEsol": {"guest_Hirshfeld_moment_muB": 0.0}, "RPBE": {"guest_Hirshfeld_moment_muB": 0.0}}, {"form": "in place of Al, 1.3 Å from the plane", "such_places_per_nm2": 4.39, "r²SCAN": {"site_without_the_guest": {"neighbours": "4 Cu at a mean 2.59 Å and 11 Al at a mean 3.04 Å", "Voronoi_volume_A3": 15.9}, "guest_off_that_site_A": 0.77, "guest_to_neighbours_A": {"Al": [2.54, 2.75, 2.76, 2.8, 2.8, 2.85, 2.89, 3.08, 3.09], "Cu": [2.86, 2.87, 3.05, 3.05, 3.48, 3.49]}, "guest_Voronoi_volume_A3": 16.4, "largest_move_of_the_host_A": 0.42, "guest_Bader_charge_e": -0.85, "guest_Hirshfeld_moment_muB": 0.0, "segregation_energy_eV": -0.39}}, {"form": "in place of Al, on the plane (the roomiest site)", "such_places_per_nm2": 2.2, "r²SCAN": {"site_without_the_guest": {"neighbours": "7 Al at a mean 2.88 Å and 4 Cu at a mean 2.83 Å", "Voronoi_volume_A3": 17.2}, "guest_to_neighbours_A": {"Al": [2.64, 2.67, 2.74, 2.74, 2.86, 2.92, 3.07, 3.2, 3.21], "Cu": [2.94, 2.95, 2.98, 2.98]}, "guest_Voronoi_volume_A3": 16.8, "largest_move_of_the_host_A": 0.12, "guest_Bader_charge_e": -0.93, "guest_Hirshfeld_moment_muB": 0.9, "segregation_energy_eV": -0.39}}, {"form": "in place of Al, 2.3 Å from the plane", "such_places_per_nm2": 4.39, "r²SCAN": {"site_without_the_guest": {"neighbours": "4 Cu at a mean 2.53 Å and 9 Al at a mean 2.99 Å", "Voronoi_volume_A3": 15.4}, "guest_to_neighbours_A": {"Al": [2.54, 2.74, 2.75, 2.79, 2.97, 2.97, 2.97, 3.01, 3.08, 3.16, 3.17], "Cu": [2.68, 2.68, 2.73, 2.74]}, "guest_Voronoi_volume_A3": 15.0, "largest_move_of_the_host_A": 0.38, "guest_Hirshfeld_moment_muB": 0.0, "segregation_energy_eV": -0.18}}, {"form": "in place of Al, 2.2 Å from the plane", "such_places_per_nm2": 4.39, "r²SCAN": {"site_without_the_guest": {"neighbours": "4 Cu at a mean 2.56 Å and 10 Al at a mean 3.02 Å", "Voronoi_volume_A3": 15.7}, "guest_to_neighbours_A": {"Al": [2.64, 2.77, 2.77, 2.85, 2.95, 2.95, 2.99, 3.01, 3.06, 3.17], "Cu": [2.64, 2.65, 2.74, 2.75]}, "guest_Voronoi_volume_A3": 15.4, "largest_move_of_the_host_A": 0.17, "guest_Bader_charge_e": -0.68, "guest_Hirshfeld_moment_muB": 0.0, "segregation_energy_eV": -0.03}}, {"form": "in place of Al, on the plane", "such_places_per_nm2": 2.2, "r²SCAN": {"site_without_the_guest": {"neighbours": "6 Cu at a mean 2.66 Å and 11 Al at a mean 3.20 Å", "Voronoi_volume_A3": 16.2}, "guest_to_neighbours_A": {"Cu": [2.74, 2.74, 2.75, 2.75, 2.79, 2.79], "Al": [2.81, 2.81, 2.84, 2.87, 2.88, 2.88, 2.88, 3.47, 3.47, 3.49, 3.49]}, "guest_Voronoi_volume_A3": 15.7, "largest_move_of_the_host_A": 0.29, "guest_Bader_charge_e": -0.13, "guest_Hirshfeld_moment_muB": 0.0, "segregation_energy_eV": 0.29}}, {"form": "in place of Al, on the plane (the tightest site)", "such_places_per_nm2": 2.2, "r²SCAN": {"site_without_the_guest": {"neighbours": "4 Cu at a mean 2.38 Å and 9 Al at a mean 2.93 Å", "Voronoi_volume_A3": 13.7}, "guest_off_that_site_A": 0.47, "guest_to_neighbours_A": {"Al": [2.57, 2.57, 2.6, 2.65, 2.65, 3.16, 3.18], "Cu": [2.58, 2.58, 2.58, 2.58]}, "guest_Voronoi_volume_A3": 14.1, "largest_move_of_the_host_A": 0.18, "guest_Bader_charge_e": -1.68, "guest_Hirshfeld_moment_muB": 0.0, "segregation_energy_eV": 0.41}}], "lowest_form": {"segregation_energy_eV": {"r²SCAN": -0.56, "PBEsol": -0.53, "RPBE": -0.5}, "agreement": "The methods agree on the sign. In r²SCAN, PBEsol and RPBE the boundary binds the guest. They span 0.06 eV, or 11% of the largest."}, "cohesion": {"method": "The cell is parted at a cut whose work is within 3% of the least that was found for the clean boundary, by 13 Å of vacuum, with a dipole correction, and relaxed. The change in the work of separation is the guest's energy on the faces less that in its lowest form at the boundary (Rice and Wang's measure), so a positive one strengthens it and a negative one embrittles it. This is ideal brittle parting, with no plasticity, and it matters only as far as the guest gathers there. r²SCAN relaxed 4 of the potential's forms on the faces.", "lab_check": "Too few measurements could be compared to pass or fail our changes to cohesion in conducting compounds. r²SCAN had the right sign for 0 of 2 guests that mechanical tests find to strengthen NiAl's boundaries, or for 2 of 2 with the guest left where the cut finds it. No other compound was checked.", "with_the_guest_in_its_lowest_form_on_or_just_under_either_face": {"form": "in place of Al, 1.9 Å beneath the outermost plane of a face that ends in Al and Cu", "r²SCAN": {"site_without_the_guest": {"neighbours": "4 Cu at a mean 2.53 Å and 11 Al at a mean 3.01 Å", "Voronoi_volume_A3": 15.1}, "guest_off_that_site_A": 0.56, "guest_to_neighbours_A": {"Al": [2.48, 2.74, 2.77, 2.81, 2.88, 2.95, 2.98, 2.98, 3.01], "Cu": [2.77, 2.78, 2.82, 2.83]}, "guest_Voronoi_volume_A3": 15.6, "largest_move_of_the_host_A": 0.76, "guest_Bader_charge_e": -0.9, "guest_Hirshfeld_moment_muB": 0.0, "change_in_work_function_eV": 0.0, "segregation_energy_eV": -0.32}, "PBEsol": {"guest_Hirshfeld_moment_muB": 0.0}, "RPBE": {"guest_Hirshfeld_moment_muB": 0.0}, "change_in_work_of_separation_eV_per_guest": {"r²SCAN": 0.24, "PBEsol": 0.16, "RPBE": 0.23}, "at_this_coverage": {"r²SCAN": {"J_m2": 0.04, "percent_of_the_clean_work": 1.7}}, "agreement": "The methods agree on the sign. In r²SCAN, PBEsol and RPBE it raises the work of separation of the boundary. They span 0.08 eV, or 33% of the largest."}, "with_the_guest_left_where_that_cut_finds_it": {"form": "in place of Al, 1.0 Å beneath the outermost plane of a face that ends in Al and Cu, though open to the vacuum", "r²SCAN": {"site_without_the_guest": {"neighbours": "2 Cu at a mean 2.49 Å and 7 Al at a mean 2.95 Å"}, "guest_off_that_site_A": 0.95, "guest_to_neighbours_A": {"Al": [2.46, 2.68, 2.69, 2.7, 2.78, 2.78, 2.99], "Cu": [2.79, 2.86, 3.27, 3.29]}, "largest_move_of_the_host_A": 0.65, "guest_Bader_charge_e": -0.92, "guest_Hirshfeld_moment_muB": 0.0, "change_in_work_function_eV": 0.08, "segregation_energy_eV": 0.37}, "PBEsol": {"guest_Hirshfeld_moment_muB": 0.0}, "RPBE": {"guest_Hirshfeld_moment_muB": 0.0}, "change_in_work_of_separation_eV_per_guest": {"r²SCAN": 0.93, "PBEsol": 0.9, "RPBE": 0.75}, "at_this_coverage": {"r²SCAN": {"J_m2": 0.16, "percent_of_the_clean_work": 6.6}}, "agreement": "The methods agree on the sign. In r²SCAN, PBEsol and RPBE it raises the work of this parting, which isn't the easiest. They span 0.18 eV, or 19% of the largest."}}, "structure": {"about": "The lowest form at the boundary, relaxed in r²SCAN, in Å, from the guest outwards. The boundary is normal to z.", "cell": [[9.599, 0.0, 0.0], [-2.4, 9.489, 0.0], [0.0, 0.0, 26.702]], "atoms": "Mo 0.00 0.00 0.00; Al 0.00 1.24 -2.28; Al -0.01 1.24 2.29; Cu -1.20 -2.45 0.00; Cu 1.19 -2.46 0.01; Al -2.36 -0.66 -1.49; Al -2.36 -0.66 1.50; Al 2.36 -0.67 -1.50; Al 2.36 -0.67 1.51; Al -0.01 2.88 0.00; Al 2.32 1.75 0.00; Al -2.32 1.75 0.00; Al 0.00 -1.95 -2.21; Al -0.01 -1.95 2.22; Cu -1.20 -0.36 -3.83; Cu 1.21 -0.35 -3.83; Cu 1.21 -0.35 3.83; Cu -1.21 -0.36 3.83; Cu -1.22 3.46 -2.01; Cu 1.22 3.47 -2.00; Cu 1.22 3.47 2.01; Cu -1.23 3.46 2.02; Cu 3.60 -2.41 0.01; Cu -3.61 -2.41 0.00; Al -2.38 1.89 -3.64; Al -2.38 1.89 3.64; Al 2.38 1.91 3.65; Al 2.39 1.91 -3.64; Al 4.80 -0.18 0.00; Al 2.40 -3.85 -1.67; Al 2.40 -3.86 1.67; Al -2.40 -3.91 -1.63; Al -2.41 -3.91 1.63; Cu -3.58 -0.37 -3.77; Cu -3.59 -0.37 3.78; Cu 3.59 -0.36 3.78; Cu 3.60 -0.36 -3.78; Al -2.38 4.72 0.00; Cu -3.57 3.39 -1.97; Cu 3.57 3.40 -1.96; Cu 3.56 3.40 1.97; Al 2.38 4.74 0.00; Cu -3.57 3.39 1.98; Al -2.39 -2.60 -4.05; Al -2.39 -2.60 4.06; Al 2.40 -2.57 -4.09; Al 2.40 -2.57 4.10; Al -4.79 1.21 -2.28; Al -4.80 1.22 2.29; Al 0.01 1.28 -5.38; Al 0.01 1.28 5.39; Al -4.80 2.80 0.00; Al 0.00 -4.37 -3.47; Al -0.01 -4.37 3.48; Al 0.00 3.72 -4.21; Al 0.00 3.72 4.22; Al 4.80 -2.04 -2.24; Al 4.80 -2.04 2.25; Al 0.00 -1.88 -5.47; Al 0.00 -1.88 5.48; Al -2.39 -0.08 -6.07; Al -2.40 -0.08 6.07; Al 2.42 -0.08 -6.07; Al 2.41 -0.08 6.07; Cu -1.19 -4.11 -5.71; Cu -1.19 -4.11 5.71; Cu 1.21 -4.10 -5.72; Cu 1.20 -4.10 5.73; Al -2.38 3.14 -6.00; Al -2.39 3.14 6.01; Al 2.41 3.14 -6.00; Al 2.41 3.14 6.01; Al -4.78 1.26 -5.38; Al -4.79 1.26 5.38; Al -4.79 3.70 -4.20; Al -4.80 3.70 4.21; Al 4.81 -4.41 -3.51; Al 4.81 -4.41 3.52; Al 4.81 -1.87 5.46; Al 4.82 -1.87 -5.46; Cu -1.18 1.56 -7.62; Cu -1.18 1.56 7.62; Cu 1.22 1.56 -7.62; Cu 1.22 1.57 7.63; Cu -3.59 -4.11 -5.72; Cu -3.60 -4.11 5.73; Al 0.03 -0.67 -7.89; Cu 3.61 -4.10 -5.73; Cu 3.60 -4.10 5.74; Al 0.03 -0.67 7.90; Al -2.39 -2.48 -7.30; Al -2.38 -2.48 7.30; Al 2.42 -2.48 -7.30; Al 2.42 -2.48 7.31; Al 0.02 3.81 -7.34; Al 0.01 3.81 7.35; Cu -3.58 1.57 -7.62; Cu -3.58 1.57 7.62; Cu 3.62 1.56 -7.61; Cu 3.62 1.56 7.62; Al 0.01 -3.82 -7.96; Al 0.01 -3.82 7.97; Al 4.83 -0.67 -7.88; Al 4.82 -0.67 7.89; Al -4.78 3.81 -7.34; Al -4.79 3.81 7.34; Al -2.37 0.04 -9.27; Al -2.38 0.04 9.27; Al 2.43 0.04 -9.27; Al 2.43 0.04 9.28; Cu -1.18 -2.19 -9.56; Cu -1.18 -2.19 9.56; Cu 1.23 -2.19 -9.56; Cu 1.23 -2.20 9.57; Al -2.37 3.24 -9.13; Al -2.37 3.23 9.14; Al 2.43 3.23 -9.13; Al 2.43 3.23 9.14; Al 0.02 1.85 -9.83; Al 0.02 1.85 9.84; Al 4.82 -3.83 -7.97; Al 4.82 -3.83 7.98; Cu -3.57 -2.19 -9.56; Cu -3.57 -2.19 9.56; Cu 3.62 -2.19 -9.56; Cu 3.63 -2.19 9.57; Al -2.37 -4.45 -9.73; Al -2.37 -4.45 9.73; Al 2.43 -4.45 -9.73; Al 2.43 -4.45 9.73; Al -4.77 1.85 -9.83; Al -4.77 1.85 9.83; Al 0.03 -0.54 -11.10; Al 0.03 -0.54 11.11; Al 0.03 -3.81 -11.08; Al 0.03 -3.81 11.08; Cu -1.14 3.48 -11.36; Cu -1.14 3.48 11.37; Cu 1.20 3.48 -11.36; Cu 1.20 3.48 11.37; Al -2.37 1.29 -11.71; Al -2.37 1.29 11.71; Al 2.43 1.29 -11.71; Al 2.43 1.29 11.71; Al 4.83 -0.53 -11.10; Al 4.83 -0.54 11.11; Al -2.37 -1.95 -11.84; Al -2.37 -1.95 11.84; Al 2.43 -1.95 -11.84; Al 2.43 -1.95 11.84; Cu -3.60 3.48 -11.36; Cu -3.60 3.48 11.37; Cu 3.66 3.48 -11.36; Cu 3.66 3.48 11.37; Al 4.83 -3.81 -11.07; Al 4.83 -3.81 11.08; Cu -1.17 -0.21 -13.35; Cu 1.23 -0.21 -13.35; Al 0.03 2.13 -13.35; Al 0.03 -2.45 -13.35; Cu -3.57 -0.21 -13.35; Cu 3.63 -0.21 -13.35; Al -2.37 3.97 -13.35; Al 2.43 3.97 -13.35; Al -2.37 -4.37 -13.35; Al 2.43 -4.37 -13.35; Al -4.77 2.13 -13.35; Al 4.83 -2.45 -13.35"}, "run_times": ["relaxations with the learned potential PET-MAD, which propose the guest's sites, 3 runs (96 to 168 atoms): 80 to 317 s each on 16 vCPUs (AMD EPYC, Intel Xeon).", "r²SCAN relaxation, 16 runs (96 to 168 atoms): 84 to 888 s each on 8 vCPUs (AMD EPYC, Intel Xeon).", "r²SCAN single point, with a search for lower electronic states, in the DFT code (96 atoms): 375 s on 8 vCPUs (AMD EPYC).", "r²SCAN single point, with a search for lower electronic states, in the DFT code, 3 runs (96 to 168 atoms): 281 to 861 s each on 16 vCPUs (AMD EPYC, AMD EPYC 9755, Intel Xeon).", "PBEsol stresses of the perfect crystal, for its lattice, in the DFT code (6 atoms): 51 s on 16 vCPUs (AMD EPYC).", "PBEsol single point, with a search for lower electronic states, in the DFT code, 2 runs (96 atoms): 152 to 158 s each on 8 vCPUs (AMD EPYC, Intel Xeon).", "RPBE stresses of the perfect crystal, for its lattice, in the DFT code (6 atoms): 49 s on 16 vCPUs (AMD EPYC).", "RPBE single point, with a search for lower electronic states, in the DFT code, 2 runs (96 atoms): 138 to 316 s each on 8 vCPUs (AMD EPYC, Intel Xeon).", "r²SCAN single point, with a search for lower electronic states, in the DFT code, 9 runs (168 atoms): 31 to 59 s each on one H100.", "PBEsol single point, with a search for lower electronic states, in the DFT code, 3 runs (168 atoms): 21 to 27 s each on one H100.", "PBEsol single point, with a search for lower electronic states, in the DFT code, 2 runs (168 atoms): 178 to 584 s each on 16 vCPUs (AMD EPYC, AMD EPYC 9R45).", "RPBE single point, with a search for lower electronic states, in the DFT code, 3 runs (168 atoms): 20 to 27 s each on one H100.", "RPBE single point, with a search for lower electronic states, in the DFT code, 2 runs (168 atoms): 336 to 449 s each on 16 vCPUs (AMD EPYC, Intel Xeon 6975P-C).", "r²SCAN relaxation, 4 runs (168 atoms): 17 to 23 s each on one H100."]}